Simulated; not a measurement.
{"formula": "ScCrZn4", "space_group": "F-43m", "property": "relaxed structure and formation energy", "method": {"name": "r²SCAN", "program": "dft", "known_error": "On magnetic metals in our tests, it missed measured formation enthalpies by 0.08 eV per atom and volumes by 2% on average. Its competing phases and elements may have used any of our builds. Put on one zero, their energies agreed within 0.13 meV per atom in nine of ten, but about one magnetic run in fifty ended in another state."}, "notes": ["A learned potential took the relaxation's first steps, and DFT finished it. No distortion of lower symmetry was looked for, except any that an order of spins or orbitals brings, so the crystal may be unstable against one.", "The hull is built from a list of measured and predicted phases of these elements, in the same method. Most of those were relaxed by a learned potential and then loosely by DFT, which in a few left the potential's cell as it was.", "In our tests the cohesive energies of 22 transition metals missed by 0.4 eV per atom on average, and a compound carries its elements' errors in proportion.", "The states at the Fermi level are averaged over about 0.1 eV.", "Our list of phases has no other structure of this formula, so none was compared.", "r²SCAN puts the magnetic metals Cr, Fe and Co too low in energy beside many of their compounds, so one that has been made can seem unstable, most of all where that element is among its competing phases. In our tests, the formation energies of CoSb, Co₂P, Zr₂Co, HfCo₂, FeGe, FeSi and Cr₃Si lay about 0.1 to 0.2 eV per atom above measured ones, but those of Pt's alloys with Cr or Fe (CrPt₃, FePt, FePt₃ and Fe₃Pt) lay about as far below.", "r²SCAN can give a metal moments that are too large, or that the real one lacks, and can choose the wrong order."], "values": {"formation_energy_eV_per_atom": -0.257, "energy_above_hull_meV_per_atom": 11, "cohesive_energy_eV_per_atom": 2.49, "band_gap_eV": 0.0, "states_at_fermi_level_per_eV_per_atom": 0.22, "unenhanced_sommerfeld_coefficient_mJ_per_K2_per_mol_of_atoms": 0.52, "density_g_per_cm3": 6.5, "volume_Å3_per_atom": 15.26, "magnetic_order": "ferromagnetic", "kind_of_order_is_decided_in_this_method": true, "net_moment_μB_per_formula_unit": 3.02, "dimensions_of_bonding": 3, "is_polar": false, "nearest_neighbours_Å": {"Zn–Zn": 2.52, "Cr–Zn": 2.97, "Sc–Zn": 2.97}, "neighbours": {"Sc": "12 Zn at 2.97 Å and 4 Cr at 3.10 Å", "Cr": "12 Zn at 2.97 Å and 4 Sc at 3.10 Å", "Zn": "6 Zn (3 at 2.52 and 3 at 2.54 Å), 3 Cr at 2.97 Å and 3 Sc at 2.97 Å [icosahedron]"}, "lowest_mixture_of_other_formulas": [{"formula": "ScZn3", "space_group": "Pnma", "share_of_atoms": 0.667, "formation_energy_eV_per_atom": -0.359, "structure_is_by_analogy": true}, {"formula": "CrZn2", "space_group": "P6_3/mmc", "share_of_atoms": 0.25, "formation_energy_eV_per_atom": -0.114, "structure_is_by_analogy": true}, {"formula": "Cr", "share_of_atoms": 0.083}], "energy_above_that_mixture_meV_per_atom": 11}, "structure": {"cell": {"a": 7.155}, "sites": [["Sc", "4a", 0, 0, 0], ["Cr", "4c", 0.25, 0.25, 0.25], ["Zn", "16e", 0.6247, 0.6247, 0.6247]], "relaxed_in": "r²SCAN", "before_relaxation": {"source": "a calculated one from the Alexandria database", "space_group": "F-43m", "cell": {"a": 7.204}, "sites": [["Sc", "4a", 0, 0, 0], ["Cr", "4c", 0.25, 0.25, 0.25], ["Zn", "16e", 0.6246, 0.6246, 0.6246]]}}, "notes_on_the_results": {"notes": ["The formation energy is relative to hcp Sc (ferromagnetic in r²SCAN, unlike the real metal; the moments lower that metal by about 40 meV per Sc atom), antiferromagnetic bcc Cr and hcp Zn.", "Its electrons could fill whole bands, but these overlap the next by at least 1.10 eV."]}, "run_times": {"relaxation_and_ground_state": ["The learned potential PET-OMat, first guess at the structure, which DFT may not use (6 atoms): 10 s on 4 vCPUs (AMD EPYC).", "r²SCAN single point, 5 runs (spin-polarised): from 4 s (6 atoms, 5×5×5 k-mesh) to 18 s (12 atoms, 256 k-points, light settings) on 4 vCPUs (AMD EPYC), summing to 62 s.", "r²SCAN single point, 3 runs (spin-polarised): from 13 s to 15 s (both of those: 24 atoms, 128 k-points, light settings) on 16 vCPUs (AMD EPYC), summing to 41 s.", "r²SCAN relaxation (6 atoms, 432 k-points, spin-polarised, 4 steps): 14 s on 4 vCPUs (AMD EPYC).", "r²SCAN relaxation (12 atoms, 242 k-points, spin-polarised, 5 steps): 15 s on 16 vCPUs (AMD EPYC).", "r²SCAN single point with band energies, 3 runs (6 atoms, 1,024 k-points, spin-polarised): from 14 s (bands at 6 k-points) to 24 s (bands at 96 k-points) on 4 vCPUs (AMD EPYC), summing to 56 s.", "Together these used 24 vCPU-minutes."]}}